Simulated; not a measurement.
{"series": "N2O* → N2* + O* on Rh(111)", "what_changes": "the layer that covers the face", "about": "These values are gathered from the members' own records, and the series may have further members that aren't given here. A pair of members is compared in the methods that have both. The methods disagree on it if two put it in opposite orders, each by more than any stated margin, and it's otherwise too close to tell if one is within that margin. Signs are counted likewise. A percentage is null where the mean size is within the margin. Agreement between methods doesn't show that they're right.", "quantities": [{"quantity": "the top above the free molecule, in eV", "methods_and_checks": ["Plane-wave PAW DFT. rev-vdW-DF2 made the structures and vibrations, from starts that learned potentials proposed, and r²SCAN+rVV10, optB88-vdW and RPBE are single points on those structures. optB88-vdW is close kin to rev-vdW-DF2, so their agreement shows little. RPBE has no dispersion, so it binds large fragments too weakly, to the slab and to each other. A star marks what is adsorbed. Energies are electronic, with no zero-point energy unless they say so. PET-MAD ran with D3 dispersion. A covered cell keeps its whole layer, and no barrier to getting through that is counted. Against 15 barriers of small molecules on Ru, Rh, Ir and NiAl, derived from measurements (three are those of functionals that match molecular beams, one of them RPBE), the mean absolute error was 0.41 eV (46% of the mean size) in rev-vdW-DF2, 0.50 (55%) in r²SCAN+rVV10, 0.35 (39%) in optB88-vdW and 0.16 (18%) in RPBE. On average rev-vdW-DF2 put the 7 from the gas 0.56 eV (77%) too low, the 5 splittings on the surface 0.29 eV (31%) too low and the 3 recombinations 0.28 eV (22%) too high. In rev-vdW-DF2, 29 differences between them of over 0.2 eV (0.87 on average) were 58% off, and 86% had the right sign. So rev-vdW-DF2 missed our pass mark (0.2 eV and 25%, with differences under 50% off and 85% right in sign). RPBE met it. Trends between faces are barely tested. No measured case had a halogen, a precursor or a large ligand, or was on Mo or a silicide. That check is of clean faces. Among spectators only two values were checked, water's binding among O on Ru and CO's barrier to burning among O on Rh (with 0.44 of a layer, against the measured 0.5), and the mean absolute error was 0.18 eV (20% of the mean size) in rev-vdW-DF2, 0.33 (37%) in r²SCAN+rVV10, 0.18 (21%) in optB88-vdW and 0.27 (30%) in RPBE. These are too few for a pass."], "members": [{"member": "none", "rev-vdW-DF2": -0.39, "r²SCAN+rVV10": -0.55, "optB88-vdW": -0.47, "RPBE": 0.39}, {"member": "hfac*, 2 in the cell, or 1.3 a nm² (hfac is hexafluoroacetylacetonate, C5HO2F6)", "rev-vdW-DF2": -0.39, "r²SCAN+rVV10": -0.55, "optB88-vdW": -0.5, "RPBE": 0.57}, {"member": "(Cp)*, 3 in the cell, or 1.9 a nm² (Cp is cyclopentadienyl, C5H5)", "rev-vdW-DF2": -0.69, "r²SCAN+rVV10": -0.85, "optB88-vdW": -0.8, "RPBE": 0.22}, {"member": "(EtCp)*, 3 in the cell, or 1.9 a nm² (EtCp is ethylcyclopentadienyl, C7H9)", "note": "In DFT a rough band between a minimum of the reactants and one of the products showed no saddle above both, so the top is the highest minimum on it. Its own record lists doubts.", "rev-vdW-DF2": -0.85, "r²SCAN+rVV10": -1.06, "optB88-vdW": -0.94, "RPBE": 0.26}, {"member": "(MeCp)*, 3 in the cell, or 1.9 a nm² (MeCp is methylcyclopentadienyl, C6H7)", "rev-vdW-DF2": -0.72, "r²SCAN+rVV10": -0.85, "optB88-vdW": -0.85, "RPBE": 0.11}, {"member": "acac*, 3 in the cell, or 1.9 a nm² (acac is acetylacetonate, C5H7O2)", "rev-vdW-DF2": -0.55, "r²SCAN+rVV10": -0.7, "optB88-vdW": -0.65, "RPBE": 0.52}, {"member": "Me-amd*, 4 in the cell, or 2.5 a nm² (Me-amd is N,N'-dimethylacetamidinate, C4H9N2)", "rev-vdW-DF2": -0.85, "r²SCAN+rVV10": -1.05, "optB88-vdW": -0.96, "RPBE": 0.29}, {"member": "CH2CHCH2*, 3 in the cell, or 3.0 a nm²", "note": "In DFT a rough band between a minimum of the reactants and one of the products showed no saddle above both, so the top is the highest minimum on it. Its own record lists doubts.", "rev-vdW-DF2": -0.75, "r²SCAN+rVV10": -0.95, "optB88-vdW": -0.81, "RPBE": 0.39}, {"member": "PF3*, 3 in the cell, or 3.0 a nm²", "rev-vdW-DF2": -0.43, "r²SCAN+rVV10": -0.63, "optB88-vdW": -0.52, "RPBE": 0.52}, {"member": "Cl*, 6 in the cell, or 6.0 a nm²", "rev-vdW-DF2": -0.03, "r²SCAN+rVV10": -0.1, "optB88-vdW": -0.14, "RPBE": 0.97}, {"member": "CO*, 10 in the cell, or 9.9 a nm²", "note": "The saddle's mode hardly changes the reacting N–O distance, so it's mainly another motion, such as a turn, a slide or an approach to the slab.", "rev-vdW-DF2": 0.36, "r²SCAN+rVV10": 0.16, "optB88-vdW": 0.27, "RPBE": 1.66}, {"member": "O*, 10 in the cell, or 9.9 a nm²", "note": "Its own record lists doubts. ", "rev-vdW-DF2": 0.84, "r²SCAN+rVV10": 0.76, "optB88-vdW": 0.77, "RPBE": 1.77}], "agreement": {"margin": 0.05, "all methods but RPBE": {"on_each_member's_sign": {"agree": 11, "disagree": 0, "too_close_to_tell": 1}, "on_each_pair's_order": {"agree": 59, "disagree": 0, "too_close_to_tell": 7}}, "all methods": {"on_each_member's_sign": {"agree": 2, "disagree": 10}, "on_each_pair's_order": {"agree": 51, "disagree": 7, "too_close_to_tell": 8}}, "r²SCAN+rVV10 against rev-vdW-DF2": {"on_each_member's_sign": {"agree": 11, "disagree": 0, "too_close_to_tell": 1}, "on_each_pair's_order": {"agree": 60, "disagree": 0, "too_close_to_tell": 6}, "mean_difference": -0.16, "mean_absolute_difference_as_percent_of_the_mean_size": 28.0, "mean_absolute_difference_in_changes_between_members_as_percent_of_their_mean_size": 9.4}, "optB88-vdW against rev-vdW-DF2": {"on_each_member's_sign": {"agree": 11, "disagree": 0, "too_close_to_tell": 1}, "on_each_pair's_order": {"agree": 59, "disagree": 0, "too_close_to_tell": 7}, "mean_difference": -0.0958, "mean_absolute_difference_as_percent_of_the_mean_size": 16.8, "mean_absolute_difference_in_changes_between_members_as_percent_of_their_mean_size": 4.1}, "RPBE against rev-vdW-DF2": {"on_each_member's_sign": {"agree": 2, "disagree": 9, "too_close_to_tell": 1}, "on_each_pair's_order": {"agree": 51, "disagree": 5, "too_close_to_tell": 10}, "mean_difference": 1.01, "mean_absolute_difference_as_percent_of_the_mean_size": 176.9, "mean_absolute_difference_in_changes_between_members_as_percent_of_their_mean_size": 30.7}}}]}